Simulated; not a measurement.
{"formula": "AuGaS2", "space_group": "Cc", "property": "piezoelectric response", "method": {"name": "r²SCAN, from the Berry phases and stresses of strained cells, the Born charges and the vibrations at Γ, at 0 K", "program": "dft", "known_error": "In our tests of r²SCAN on three crystals like wurtzite, d₃₃ was 2 to 20% from the measured one, and a soft crystal's coefficients, or those whose electrons' and atoms' parts largely cancel, can be much further off."}, "notes": ["The coefficients are the independent ones of one domain, in Voigt's notation, with x along a and y in the plane of a and b. e is for a held strain, and d for a free crystal. Both change sign in the inverted crystal.", "The values leave out spin–orbit coupling.", "The remaining notes are on the crystal's structure and ground state.", "The gap in r²SCAN is typically 20 to 30% too narrow, by our tests.", "With spin–orbit coupling a gap in r²SCAN is usually too narrow, so it needn't be nearer the real one than the gap without."], "caution": "The crystal's structure or ground state is in some doubt; see the notes after the results.", "values": {"largest_longitudinal_e_C_per_m2": 0.44, "largest_longitudinal_d_pC_per_N": 6.5, "largest_shear_d_pC_per_N": 11.7, "size_of_hydrostatic_d_pC_per_N": 5.9, "largest_longitudinal_g_mV_m_per_N": 80.2, "largest_thickness_coupling_k2_percent": 2.4, "largest_shear_thickness_coupling_k2_percent": 1.7, "largest_clamped_film_e31f_C_per_m2": 0.23, "largest_harvesting_figure_GPa": 0.65, "e_C_per_m2": {"e11": -0.38, "e12": -0.24, "e13": -0.11, "e15": -0.17, "e24": 0.0, "e26": -0.16, "e31": 0.01, "e32": 0.06, "e33": -0.02, "e35": -0.04}, "d_pC_per_N": {"d11": -5.0, "d12": -6.2, "d13": 5.4, "d15": -3.0, "d24": 1.6, "d26": -7.3, "d31": 0.4, "d32": 2.7, "d33": -1.9, "d35": -1.2}, "elastic_constants_GPa": {"C11": 79.0, "C12": 23.1, "C13": 35.2, "C22": 36.3, "C23": 21.0, "C33": 40.6, "C44": 20.8, "C55": 35.6, "C66": 23.5, "C15": 12.8, "C25": 5.4, "C35": 6.9, "C46": 4.9}}, "structure": {"cell": {"a": 8.648, "b": 8.611, "c": 6.265, "beta": 131.18}, "sites": [["Au", "4a", 0, 0.0125, 0], ["Ga", "4a", 0.0865, 0.3797, 0.4597], ["S", "4a", 0.1691, 0.38, 0.1793], ["S", "4a", 0.2568, 0.1706, 0.7707]], "relaxed_in": "r²SCAN", "starting_structure": "a calculated one from the Alexandria database"}, "ground_state": {"method": "r²SCAN", "program": "dft", "energy_above_hull_meV_per_atom": 34, "magnetic_order": "none"}, "notes_on_the_results": {"notes": ["The longitudinal e is largest in size along (x, y, z) = (0.95, 0.00, 0.31), at −0.44 C/m². Of that, +0.36 comes from the electrons with the atoms held, and −0.80 from the atoms' shifts, to which the vibration at 276 cm⁻¹ (86% S, by kinetic energy) gives −0.44.", "A plate's most nearly longitudinal thickness vibration has a coupling k² of up to 2.4%, with the plate's normal along (x, y, z) = (1.00, 0.00, 0.05). Along it, the static permittivity with the cell held is 9.7, and the stiffness against stretching is 82 GPa. A shear thickness vibration's k² is up to 1.7%, with the normal along (x, y, z) = (−0.77, 0.37, 0.53). Its motion is along (x, y, z) = (0.31, −0.49, 0.81), with an e of 0.16 C/m² in size and a stiffness at zero field of 19.1 GPa. The static permittivity along that normal is 8.7.", "In a film that its substrate holds in the plane, the transverse coefficient e₃₁,f, which is the charge on its faces for a stretch in the plane, is up to 0.23 C/m² in size, with the film's normal along (x, y, z) = (−0.56, 0.00, 0.83). With that normal, e₃₁,f is +0.23 C/m² for a stretch along (x, y, z) = (0.83, 0.00, 0.56), against +0.19 for one across that. Of the +0.23, +0.07 comes from the electrons with the atoms held, and +0.16 from the atoms' shifts, to which the vibration at 204 cm⁻¹ (85% S and 12% Ga, by kinetic energy) gives +0.32. The harvesting figure e₃₁,f²/ε is up to 0.65 GPa, with the normal along (x, y, z) = (−0.56, 0.00, 0.83), where the film's relative permittivity is 8.9.", "In size, the largest longitudinal d is 6.5 pC/N, along (x, y, z) = (−0.71, −0.71, 0.03). The largest voltage coefficient g of a plate with electrodes on its faces, which is d over the free crystal's permittivity, both along its normal, is 80.2 mV m/N, along (x, y, z) = (0.67, 0.74, −0.08). The largest shear coefficient of any cut is 11.7 pC/N in size, with the field along (x, y, z) = (−1.00, 0.00, 0.05), and the shear in the plane normal to the field. The hydrostatic coefficient, which is the polarisation that an equal pressure on all sides gives, is 5.9 pC/N in size.", "The remaining notes are on the crystal's structure and ground state.", "Learned potentials relaxed some other structures of this formula and put them higher, and DFT didn't calculate them, so one may still be lower."]}, "run_times": {"this_property": ["r²SCAN DFPT Γ-point phonons, permittivity and Born charges with their ground state (8 atoms, 100 k-points, further k-points of its own for the field's response): 90 s on 16 vCPUs (Intel Xeon).", "r²SCAN single point with Berry-phase polarisation, 9 runs (8 atoms, 4×4×4 k-mesh): 14 to 27 s each on 4 vCPUs (Intel Xeon), summing to 2.9 min.", "Together these used 36 vCPU-minutes."]}}